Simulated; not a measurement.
{"property": "XPS core-level shifts at a defect", "host": "litharge-type SnO", "formula": "SnO", "space_group": "P4/nmm", "defect": "N on a site of O next to a vacancy of O", "symbol": "N_O–v_O(+1)", "charge": 1, "series": ["Core-level shifts of N in litharge-type SnO", "Core-level shifts of the host's atoms around a guest on a site of O next to a vacancy of O in litharge-type SnO"], "method": "Every value is calculated by DFT, and not measured, in the plane-wave PAW program VASP 6.6.1. The cell has 120 sites, on a lattice from r²SCAN in our DFT code, with one mean-value k-point, a cutoff of 410 eV and the PAW files N, O and Sn_d. The start is the lowest state of this charge in an earlier search of many sites, shapes and spins, in r²SCAN and HSE06. Its relaxation is in the meta-GGA r²SCAN, as a closed shell. That state's bonds, charges and core levels are used to choose at most three atoms, within 5.5 Å of the defect. On that structure, r²SCAN, the screened hybrid HSE06 and the GGA PBEsol give each one's binding energy as the difference of two total energies (ΔSCF), without and with a whole core hole. Its electron leaves the cell, the valence electrons relax, and the atoms and the other core electrons are held. The hole has no spin, and there is no spin–orbit coupling. Such an energy holds a constant of the PAW file, so only its shift is given, from a reference in the same supercell. Our own code aligns each cell with the perfect one by its far atoms' core levels, and takes out the potential of a charged defect's images, as Kumagai and Oba's point charges (Phys. Rev. B 89, 195205) in the crystal's calculated static permittivity. Bader charges are from critic2, with the smooth valence density summed in the whole density's basins, so they can differ from all-electron ones. The warm-ups start from neutral atoms' density, which in a charged cell draws a harmless warning from VASP's mixer (BRMIX).", "definitions": "A positive shift is to a higher binding energy. It's that between two peaks of one sample, with one Fermi level, in the limit of few defects. A defect that moves the Fermi level also moves all the peaks together, which isn't counted. A charged defect's own potential is counted, with no screening by free carriers or by a nearby defect of the other sign. The initial-state part is from the Kohn–Sham core level in the ground state, and the screening part is the rest, which is negative where the electrons screen the hole better than at the reference. The final state is the one that an SCF with a closed shell reached, and there are no satellites, widths or intensities. Few atoms lie beside a dilute defect, so a shift doesn't show that its peak could be seen. A small v is a vacancy.", "lab_check": "This method missed its lab check, whose mark was a mean miss of 25%. On 36 shifts of a host's atom with one or two known bonds changed, r²SCAN's mean miss was 0.63 eV, or 56% of the measured shifts' mean size (59% in HSE06 and 52% in PBEsol). Of the 34 that were measured at 0.3 eV or more, it gave 33 the right sign and 1 almost no shift, but it gave the smaller shift of Si–H in silicon the wrong sign. All are lines of O, C, Si, Ge or As, so no metal's line was checked, and none was measured at a lone defect in a bulk crystal. They are of the same bond at a surface, at an interface or in a film, where its strain, screening and charge differ. Our shift was too large in 13 of the 14 where our defect was charged (mostly O–H), and too small in 15 of the 22 where it was neutral. On 6 shifts between two forms of a guest, mostly in heavily doped or implanted samples, r²SCAN's mean miss was 2.55 eV (89%), with every sign right. Most of that miss is from two shifts in SiO₂ between forms of opposite charge, which it made about 2.5 times too large.", "known_error": "In our tests in r²SCAN, a cell about twice as large moved 35 shifts at 16 charged defects by a mean 0.02 eV (1.5% of their mean size) and at most 0.08, and 12 shifts at 6 neutral ones by a mean 0.04 eV (6%) and at most 0.15, at a deep defect in silicon. A cutoff of 600 eV with harder PAW files for the light elements moved 20 shifts by a mean 0.01 eV (0.7%). Like atoms' core levels in the perfect cells differ by up to 0.04 eV, and mostly by under 0.01, so a shift of under 0.1 eV means little. Searching 61 defects again, with three times the random moves, found a lower state at 7 of their 183 stable charges (4%).", "lines": [{"line": "N 1s", "atom": "N1", "which": "the defect's own N", "neighbours_in_r²SCAN": "4 Sn at 2.15 to 2.24 Å", "Bader_charge_in_r²SCAN_e": -1.58, "against": "the line of N_O(-1) in the same crystal", "shift_eV": {"r²SCAN": 0.62, "HSE06": 0.63, "PBEsol": 0.59}, "agreement_between_methods": "The three methods agree on the sign. They span 0.04 eV, or 7% of their mean size.", "parts_in_r²SCAN_eV": {"initial_state": 0.74, "screening": -0.12}, "alignment_and_images_included_in_r²SCAN_eV": 0.28, "reference_sites_in_r²SCAN": [{"neighbours": "4 Sn at 2.17 Å and 4 O at 2.77 to 2.78 Å", "Bader_charge_e": -1.58}]}, {"line": "Sn 3d", "atom": "Sn2", "which": "the Sn whose bonds the defect changes most, or one of several such, which is on or near a site of its own, 2.2 Å from the nearest part of the defect", "neighbours_in_r²SCAN": "1 N at 2.15 Å and 2 O at 2.15 to 2.21 Å", "Bader_charge_in_r²SCAN_e": 1.18, "against": "the line of Sn in the perfect crystal", "note": "With the hole the lowest empty level lies only 0.19 eV in PBEsol above the highest filled one, at this k-point. So some charge may have fallen towards that hole, or another final state may lie close by, and this shift is less sure.", "shift_eV": {"r²SCAN": -0.09, "HSE06": -0.06, "PBEsol": -0.06}, "agreement_between_methods": "The three methods agree that it's within 0.1 eV of zero. They span 0.03 eV.", "parts_in_r²SCAN_eV": {"initial_state": 0.09, "screening": -0.18}, "alignment_and_images_included_in_r²SCAN_eV": 0.12, "reference_sites_in_r²SCAN": [{"neighbours": "4 O at 2.23 Å", "Bader_charge_e": 1.32}]}, {"line": "O 1s", "atom": "O8", "which": "the O whose bonds the defect changes most, or one of several such, which is on or near a site of its own, 2.4 Å from the nearest part of the defect", "neighbours_in_r²SCAN": "4 Sn at 2.15 to 2.42 Å", "Bader_charge_in_r²SCAN_e": -1.31, "against": "the line of O in the perfect crystal", "shift_eV": {"r²SCAN": 0.19, "HSE06": 0.19, "PBEsol": 0.18}, "agreement_between_methods": "The three methods agree on the sign. They span 0.01 eV, or 5% of their mean size.", "parts_in_r²SCAN_eV": {"initial_state": 0.34, "screening": -0.15}, "alignment_and_images_included_in_r²SCAN_eV": 0.11, "reference_sites_in_r²SCAN": [{"neighbours": "4 Sn at 2.23 Å", "Bader_charge_e": -1.32}]}], "structure_in_r²SCAN": {"shape": "One N lies on a 4-fold site of O, with 4 Sn at 2.15 to 2.24 Å. A 4-fold site of O is empty, 2.58 Å from the N.", "largest_force_eV_per_Å": 0.03, "triplet_above_the_closed_shell_at_this_structure_and_k_point_eV": 0.72, "nearest_and_most_shifted_atoms": {"columns": "atom, x, y and z (Å from the defect's middle), Bader charge (e), and initial-state shift (eV; N 1s, O 1s and Sn 3d) from its own site in the perfect crystal, or for one of the defect's own atoms from its reference", "rows": ["N1 0.892 0.930 -0.004 -1.58 +0.74", "Sn2 -0.855 1.180 -1.235 +1.18 +0.09", "Sn3 1.136 -0.816 1.253 +1.18 +0.09", "Sn4 0.987 2.843 1.136 +1.25 +0.07", "Sn5 2.840 0.978 -1.116 +1.25 +0.07", "O6 0.787 -2.587 0.005 -1.32 +0.22", "Sn7 -2.908 -0.941 1.290 +1.25 +0.33", "O8 -2.557 -2.651 0.002 -1.31 +0.34", "O9 -2.610 0.763 0.035 -1.31 +0.25", "Sn10 -0.866 -2.972 -1.286 +1.25 +0.31", "O11 2.960 -0.951 0.135 -1.31 +0.24", "O12 -1.033 2.993 -0.087 -1.31 +0.28", "O13 2.943 2.897 0.025 -1.31 +0.19", "O14 -4.708 -0.976 0.161 -1.31 +0.38", "O15 0.988 4.771 -0.073 -1.31 +0.06", "O16 -0.838 -4.780 -0.147 -1.31 +0.43", "Sn17 0.967 -4.700 1.147 +1.31 +0.28", "Sn18 -2.722 -4.729 1.137 +1.31 +0.32", "Sn19 -4.692 -2.792 -1.134 +1.31 +0.29"]}, "references": {"N_O(-1)": "One N lies on a 4-fold site of O, with 4 Sn at 2.17 Å and 4 O at 2.77 to 2.78 Å."}, "primitive_cell_Å": ["3.8079 0.0000 0.0000", "0.0000 3.8079 0.0000", "0.0000 0.0000 4.9387"], "supercell_matrix": [[-1, -2, 2], [2, 1, 2], [-2, 3, 0]], "nearest_image_Å": 13}, "run_times": ["r²SCAN relaxation in VASP, with core levels and a triplet's single point, 2 runs (119 to 120 atoms): 711 to 1,088 s each on 16 vCPUs (AMD EPYC).", "r²SCAN relaxation of the perfect cell in VASP, with core levels (120 atoms): 358 s on 16 vCPUs (Intel Xeon).", "r²SCAN single point in VASP, and its Bader charges in critic2, 3 runs (119 to 120 atoms): 252 to 399 s each on 16 vCPUs (AMD EPYC).", "r²SCAN single points without a core hole and with each, in VASP, from a semilocal warm-up, 4 runs (119 to 120 atoms): 776 to 1,772 s each on 16 vCPUs (AMD EPYC, Intel Xeon).", "HSE06 single point without a core hole, in VASP, from a semilocal warm-up, 3 runs (119 to 120 atoms): 1,122 to 1,766 s each on 16 vCPUs (AMD EPYC).", "HSE06 single point with a core hole, in VASP, from a semilocal warm-up, 6 runs (119 to 120 atoms): 1,313 to 1,781 s each on 16 vCPUs (AMD EPYC, Intel Xeon).", "PBEsol single points without a core hole and with each, in VASP, from a semilocal warm-up, 4 runs (119 to 120 atoms): 269 to 493 s each on 16 vCPUs (AMD EPYC, Intel Xeon).", "PBEsol single point without a core hole, in VASP, from a semilocal warm-up (120 atoms): 191 s on 16 vCPUs (AMD EPYC)."]}